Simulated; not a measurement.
{"formula": "Ag3AuO2", "space_group": "R-3m", "property": "relaxed structure and formation energy", "method": {"name": "r²SCAN", "program": "our DFT code", "known_error": "On oxides and halides in our tests, it missed measured formation enthalpies by 0.07 eV per atom and volumes by 1% on average. Its competing phases and elements may have used one too. Put on one zero, their energies agreed within 0.13 meV per atom in nine of ten, but about one magnetic run in fifty ended in another state."}, "notes": ["A learned potential took the relaxation's first steps, and DFT finished it. No distortion of lower symmetry was looked for, except any that an order of spins or orbitals brings, so the crystal may be unstable against one.", "The values with spin–orbit coupling rest on a further run, with no atom moved. All the others leave it out.", "The hull is built from a list of measured and predicted phases of these elements, in the same method. Most of those were relaxed by a learned potential and then loosely by DFT, which in a few left the potential's cell as it was.", "In our tests the cohesive energies of 22 transition metals missed by 0.4 eV per atom on average, and a compound carries its elements' errors in proportion.", "The formation energy is relative to fcc Ag, fcc Au and O₂ molecules.", "Our list of phases has no other structure of this formula, so none was compared.", "r²SCAN puts Cu's and Ag's filled d levels too high, so such a compound's gap is typically 0.8 to 1.5 eV too narrow, and can close."], "caution": "Some of these results are doubtful; see the notes after them.", "values": {"formation_energy_eV_per_atom": -0.144, "energy_above_hull_meV_per_atom": 21, "cohesive_energy_eV_per_atom": 3.1, "band_gap_eV": 0.67, "gap_is_direct": false, "least_direct_gap_eV": 0.71, "density_g_per_cm3": 8.61, "volume_Å3_per_atom": 17.76, "magnetic_order": "none", "formation_energy_with_spin_orbit_eV_per_atom": -0.141, "band_gap_with_spin_orbit_eV": 0.73, "least_direct_gap_with_spin_orbit_eV": 0.78, "dimensions_of_bonding": 3, "is_polar": false, "nearest_neighbours_Å": {"Au–O": 2.0, "Ag–O": 2.09}, "neighbours": {"Ag": "2 O at 2.09 Å (180° apart)", "Au": "2 O at 2.00 Å (180° apart)", "O": "1 Au at 2.00 Å and 3 Ag at 2.09 Å [OAuAg₃ tetrahedron, angles 103 to 115°]"}, "shortest_distances_of_other_pairs_Å": {"Ag–Ag": 3.2, "Ag–Au": 3.2}, "lowest_mixture_of_other_formulas": [{"formula": "Ag3O", "space_group": "P-31m", "share_of_atoms": 0.444, "formation_energy_eV_per_atom": -0.128, "structure_is_from": "the Materials Project"}, {"formula": "AgAuO2", "space_group": "P2_1/c", "share_of_atoms": 0.444, "formation_energy_eV_per_atom": -0.224, "structure_is_from": "the Materials Project"}, {"formula": "AgAu", "space_group": "P4/mmm", "share_of_atoms": 0.111, "formation_energy_eV_per_atom": -0.079, "structure_is_by_analogy": true}], "energy_above_that_mixture_meV_per_atom": 21}, "structure": {"cell": {"a": 7.059, "c": 7.408}, "sites": [["Ag", "9d", 0.5, 0, 0.5], ["Au", "3b", 0, 0, 0.5], ["O", "6c", 0, 0, 0.2296]], "relaxed_in": "r²SCAN", "before_relaxation": {"source": "a calculated one, made by putting other elements into a structure from the Materials Project or the Crystallography Open Database and relaxing it with the learned potential PET-OMat", "space_group": "R-3m", "cell": {"a": 7.094, "c": 7.613}, "sites": [["Ag", "9d", 0.5, 0, 0.5], ["Au", "3b", 0, 0, 0.5], ["O", "6c", 0, 0, 0.2345]]}}, "repeats": [{"of": "relaxation and ground state", "report": ["VASP relaxed Ag₃AuO₂ again in r²SCAN, from our DFT code's structure but with its own starting spins, with VASP's own PAW files and energies of the elements. Our DFT code's values are in brackets.", "It has space group R-3m, with a = 7.057 Å (7.059 Å), c = 7.417 Å (7.408 Å).", "Formation energy: −0.147 eV per atom (−0.144).", "Volume: 17.77 Å³ per atom (17.76).", "Gap: 0.67 eV (0.67)."], "run_times": {"this_calculation": ["The learned potential PET-OMat, finite-difference Hessian to precondition DFT's relaxation (6 atoms): 8 s on 4 vCPUs (Intel Xeon)."]}}], "notes_on_the_results": {"notes": ["With a gap as narrow as this crystal's, r²SCAN can put the wrong valley lowest, as it does in Ge.", "No moments survive from a start with parallel spins.", "The band gap is indirect, from Γ to a point near k = (0.12, 0.03, 0). At their nearest, the two edges' k-points lie 0.14 Å⁻¹ apart. The least direct gap lies at Γ. Here k is in the reciprocal axes of the conventional cell."]}, "run_times": {"relaxation_and_ground_state": ["Our DFT code, r²SCAN single point, 4 runs (6 atoms): from 4 s (108 k-points, spin-polarised) to 6 s (500 k-points) on 4 vCPUs, summing to 20 s.", "Our DFT code, r²SCAN relaxation (6 atoms, 160 k-points, 6 steps): 8 s on 4 vCPUs (Intel Xeon 6975P-C).", "Our DFT code, r²SCAN single point with band energies, 4 runs (6 atoms, 250 k-points): from 3 s (bands at 15 k-points) to 10 s (bands at 165 k-points) on 4 vCPUs, summing to 21 s.", "Our DFT code, r²SCAN+SOC single point with band energies (6 atoms, 128 k-points, bands at 11 k-points): 16 s on 4 vCPUs (Intel Xeon Platinum 8488C).", "Together these used 4.3 vCPU-minutes."]}}